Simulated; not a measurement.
{"formula": "ZrTi3N", "space_group": "Pm-3m", "property": "orbital make-up of the electronic states", "method": {"name": "r²SCAN, with Löwdin's projections of the states", "program": "our DFT code", "known_error": "In our tests on 61 crystals, our DFT code and VASP agreed within 0.05 eV on a centre and 1 point on a share nine times in ten, but another choice of orbitals often changes a share by 10 to 60% of itself, and typically moves a centre by 0.1 eV, or by 0.3 for an early metal's d and 0.7 for a metal's p."}, "notes": ["Our DFT code projects the states on free atoms' orbitals, made orthogonal by Löwdin's method, and our own script averages over energy, so counts and shares are approximate.", "A shell's centre is the mean energy of the middle 80% of its filled states, over all its element's atoms, and its marks are the means around their 10% and 90% points. Its count includes its share of the bonds, so a formally empty shell has one too.", "What a shell has below the lowest energy that is counted, as in the 2s bands of N, O and F, is left out, so its count can be short.", "Energies are from the Fermi level, and states are counted down to −12 eV. A shell may have gaps between its marks, so its centre is a mean and needn't be a level. Weight in a distant band can pull a mark far out, and the centre too.", "Densities of states are of both spins, and are converged to about 5%, except beside narrow peaks and in dips. Those at the Fermi level are averaged over about 0.1 eV, so beside a steep edge they take in its tail.", "The rest of the states lies in shells that aren't named, such as most elements' outer s, or in no orbital, as between the atoms. Most metals' empty p shells aren't projected on, so their neighbours' counts and shares take in part of that weight."], "structure": {"cell": {"a": 4.239}, "sites": [["Zr", "1a", 0, 0, 0], ["Ti", "3c", 0, 0.5, 0.5], ["N", "1b", 0.5, 0.5, 0.5]], "relaxed_in": "r²SCAN", "starting_structure": "a calculated one from the Open Quantum Materials Database"}, "values": {"filled_shells": {"Zr 4d": {"electrons_per_atom": 3.3, "centre_eV": -1.11, "lower_mark_eV": -2.7, "upper_mark_eV": -0.2}, "Ti 3d": {"electrons_per_atom": 2.8, "centre_eV": -1.41, "lower_mark_eV": -4.6, "upper_mark_eV": -0.3}, "N 2p": {"electrons_per_atom": 4.2, "centre_eV": -4.79, "lower_mark_eV": -5.8, "upper_mark_eV": -3.1}}, "states_at_the_fermi_level_per_eV_per_atom": 0.85, "mean_states_per_eV_per_atom_in_ranges_from_the_fermi_level": {"−1.5 to 0 eV": 1.13, "−0.3 to 0 eV": 1.08, "0 to 0.3 eV": 0.67, "0 to 1.5 eV": 0.86}, "shares_at_the_fermi_level_percent": {"Ti 3d": 57, "Zr 4d": 27, "the rest": 16}, "states_at_the_fermi_level_per_eV_per_atom_of_its_element": {"Zr 4d": 1.13, "Ti 3d": 0.8, "N 2p": 0.019}}, "ground_state": {"method": "r²SCAN", "program": "our DFT code", "energy_above_hull_meV_per_atom": 137, "magnetic_order": "none"}, "notes_on_the_results": {"notes": ["Within 1.5 eV of the Fermi level the density of states, per eV and atom and averaged over about 0.1 eV, is highest (1.63) at −0.45 eV. It stays above half of that from −1.48 to +0.03 eV. Within 1.5 eV of the Fermi level it is lowest (0.53) at +0.55 eV."]}, "run_times": {"this_property": ["Our DFT code, r²SCAN single point with density of states (5 atoms, 9×9×9 k-mesh, 16×16×16 k-mesh for the density of states): 13 s on 4 vCPUs (AMD EPYC)."]}}